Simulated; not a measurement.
{"formula": "Tb2Ir3Ge5", "space_group": "Ibam", "property": "orbital make-up of the electronic states", "method": {"name": "r²SCAN, with Löwdin's projections of the states", "program": "our DFT code", "known_error": "In our tests on 61 crystals, our DFT code and VASP agreed within 0.05 eV on a centre and 1 point on a share nine times in ten, but another choice of orbitals often changes a share by 10 to 60% of itself, and typically moves a centre by 0.1 eV, or by 0.3 for an early metal's d and 0.7 for a metal's p."}, "notes": ["Our DFT code projects the states on free atoms' orbitals, made orthogonal by Löwdin's method, and our own script averages over energy, so counts and shares are approximate.", "A shell's centre is the mean energy of the middle 80% of its filled states, over all its element's atoms, and its marks are the means around their 10% and 90% points. Its count includes its share of the bonds, so a formally empty shell has one too.", "Energies are from the Fermi level, and states are counted down to −12 eV, or −17 for Tb 5d, Ge 4s and Ge 4p. A shell may have gaps between its marks, so its centre is a mean and needn't be a level. Weight in a distant band can pull a mark far out, and the centre too.", "Densities of states are of both spins, and are converged to about 5%, except beside narrow peaks and in dips. Those at the Fermi level are averaged over about 0.1 eV, so beside a steep edge they take in its tail.", "The rest of the states lies in shells that aren't named, such as most elements' outer s, or in no orbital, as between the atoms. Most metals' empty p shells aren't projected on, so their neighbours' counts and shares take in part of that weight.", "The d shell of Tb is wide enough to take in part of the neighbours' states, so its weight in the filled states and at the Fermi level can be too high.", "These states are calculated without spin–orbit coupling, which would split Ir 5d.", "The remaining notes are on the crystal's structure and ground state.", "Tb is calculated as trivalent, with its 4f electrons held in the core, so their moment and levels are left out. Its PAW file is pslibrary's, regenerated with an added f projector that was set by agreement with VASP.", "The ground state's values with spin–orbit coupling are our DFT code's without it, plus the changes that VASP finds in r²SCAN, since our DFT code can't add it with our PAW files that hold 4f electrons in the core."], "structure": {"cell": {"a": 10.192, "b": 11.722, "c": 6.007}, "sites": [["Tb", "8j", 0.2257, 0.3663, 0], ["Ir", "4a", 0, 0, 0.25], ["Ir", "8j", 0.1115, 0.642, 0], ["Ge", "4b", 0.5, 0, 0.25], ["Ge", "8g", 0, 0.2239, 0.25], ["Ge", "8j", 0.1612, 0.0987, 0]], "relaxed_in": "r²SCAN", "starting_structure": "a calculated one from the Materials Project"}, "values": {"filled_shells": {"Tb 5d": {"electrons_per_atom": 2.2, "centre_eV": -2.96, "lower_mark_eV": -8.6, "upper_mark_eV": -0.5}, "Ir 5d": {"electrons_per_atom": 8.1, "centre_eV": -3.36, "lower_mark_eV": -5.8, "upper_mark_eV": -1.4}, "Ge 4s": {"electrons_per_atom": 1.4, "centre_eV": -9.4, "lower_mark_eV": -11.9, "upper_mark_eV": -3.9}, "Ge 4p": {"electrons_per_atom": 2.8, "centre_eV": -4.05, "lower_mark_eV": -8.0, "upper_mark_eV": -1.0}}, "states_at_the_fermi_level_per_eV_per_atom": 0.34, "mean_states_per_eV_per_atom_in_ranges_from_the_fermi_level": {"−1.5 to 0 eV": 0.45, "−0.3 to 0 eV": 0.39, "0 to 0.3 eV": 0.35, "0 to 1.5 eV": 0.27}, "shares_at_the_fermi_level_percent": {"Ge 4p": 34, "Ir 5d": 30, "Tb 5d": 24, "Ge 4s": 5, "the rest": 7}, "states_at_the_fermi_level_per_eV_per_atom_of_its_element": {"Tb 5d": 0.41, "Ir 5d": 0.35, "Ge 4s": 0.032, "Ge 4p": 0.23}}, "ground_state": {"method": "r²SCAN", "program": "our DFT code", "energy_above_hull_meV_per_atom": 0, "magnetic_order_without_4f_moments": "none"}, "notes_on_the_results": {"notes": ["Within 1.5 eV of the Fermi level the density of states, per eV and atom and averaged over about 0.1 eV, is highest (0.56) at −1.20 eV. Within 1.5 eV of the Fermi level it is lowest (0.12) at +0.70 eV."]}, "run_times": {"this_property": ["Our DFT code, r²SCAN single point with density of states (20 atoms, 7×7×7 k-mesh, 12×12×12 k-mesh for the density of states): 1.7 min on 16 vCPUs (AMD EPYC)."]}}